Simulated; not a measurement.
{"formula": "CeRuSi", "space_group": "P4/nmm", "property": "optical response and colour of a metal", "method": {"name": "r²SCAN", "program": "dft", "known_error": "In our tests on 21 metals, its reflectance near 633 nm missed the measured one by 4 percentage points in the median, but by 19 to 28 in copper, TiN and AuAl₂, and in an earlier test by 38 in VN."}, "notes": ["The spectrum is that of independent particles, without local fields or spin–orbit coupling. The free electrons' damping isn't calculated, but taken as 0.1 eV. The transitions between bands are smeared by 0.1 eV, and their lifetimes, which would smooth peaks and dips, are left out.", "A reflectance is a flat surface's at normal incidence, and the colour is that of its mirror reflection in daylight. They and ε are means over polarisations. The film is free-standing and has that mean ε, and the sunlight is AM1.5G. The sphere is far smaller than the wavelength, and a value for a range is a mean over photon energy. The dip is the lowest clear local minimum from 390 to 750 nm, and its place is only rough.", "These are the figures of the magnetic order that is given, and can change much with that order. The plasma energy and colour can be far off if the moments are false. Correlation, which makes the electrons of a narrow f band heavier, is left out, so the real plasma energies are probably lower. r²SCAN misplaces the f levels of Ce, so the transitions from or to them are unreliable.", "The lowest plasmon is taken as the first energy at which ε₁ rises through zero with an ε₂ under 2, or under 5 if that zero is sharp. The strongest peak of energy loss can lie far higher. Over 8 eV ε₁ often grazes zero, so the plasmon can be many eV wide, and another zero could have counted. Its energy hasn't been tested against measurement.", "The remaining notes are on the crystal's structure and ground state.", "A real form can lie above another if it is made at high pressure or temperature. DFT can also misrank two forms, as r²SCAN puts rutile above anatase, and hcp Co above bcc.", "r²SCAN leaves the 4f electron of trivalent Ce at the Fermi level, which can make an insulator a metal. A partly filled 4f shell has several states in r²SCAN, and a calculation can end in one that is up to 0.1 eV per atom above the lowest.", "r²SCAN can give a metal moments that are too large, or that the real one lacks, and can choose the wrong order."], "caution": "The crystal's structure or ground state is in some doubt; see the notes after the results.", "values": {"unscreened_plasma_energy_of_free_electrons_eV": 2.87, "least_unscreened_plasma_energy_over_polarisations_eV": 2.81, "polarisation_of_plasmon_and_onset": "none, as they are those of the mean ε", "lowest_plasmon_eV": 15.6, "interband_onset_eV": null, "reflectance_percent": {"450 nm": 46, "550 nm": 46, "633 nm": 47, "650 nm": 47}, "permittivity_at_633_nm": {"ε1": 4.8, "ε2": 17}, "dip_in_reflectance": {"wavelength_nm": 410, "reflectance_percent": 43}, "interband_ε2": {"0.5 eV": 26, "0.75 eV": 37, "1 eV": 27, "1.25 eV": 25, "1.5 eV": 21, "2 eV": 17, "3 eV": 13, "5 eV": 9.1}, "colour_CIELAB": {"L*": 74, "a*": 1, "b*": 1, "C*": 1}, "sunlight_absorbed_by_an_opaque_piece_percent": 49, "daylight_through_a_10_nm_film_percent": 27, "width_of_hyperbolic_range_eV": 0.0, "absorption_of_a_small_sphere_in_water_um2_per_um3": {"400 to 700 nm": 14, "700 to 1350 nm": 5.7}, "mean_interband_ε2_from_800_to_2500_nm": 28}, "structure": {"origin_choice": 2, "cell": {"a": 4.212, "c": 6.9}, "sites": [["Ce", "2c", 0.25, 0.25, 0.3201], ["Ru", "2a", 0.75, 0.25, 0], ["Si", "2c", 0.25, 0.25, 0.8262]], "relaxed_in": "r²SCAN", "starting_structure": "a measured one from the Crystallography Open Database"}, "ground_state": {"method": "r²SCAN", "program": "dft", "energy_above_hull_meV_per_atom": 9, "magnetic_order": "ferromagnetic", "kind_of_order_is_decided_in_this_method": false}, "notes_on_the_results": {"notes": ["The free electrons' plasma energy is 2.87 eV (2.8 across c and 3.0 along c). The mean ε₁ first rises through zero at 0.46 eV, but with an ε₂ of 32 that is too damped to count as a plasmon. The lowest zero that is sharp, or has little loss, is the plasmon at 15.60 eV.", "Up to 8 eV, the mean ε₂ of the transitions between bands has a local peak of 38 at 0.7 eV. It is already over 1 at 0.3 eV, the lowest energy that is looked at, so no onset is given. A clear window, in which it stays under 1 just above the plasmon, is looked for only where the plasmon lies under 5 eV.", "At 633 nm, depending on the polarisation, it reflects 50% across c and 41% along c, a contrast of 9 points.", "The absorption of a small sphere of it in water has no strong, clear peak between 0.5 and 5 eV, but rises to 50 μm² per μm³ by 5 eV. The sphere's plasmon needs ε₁ near −3.5 and a small ε₂.", "From 4.75 eV to 5.42 eV, ε₁ is negative for one polarisation and positive for another, and that is the widest of several such stretches. But to count as hyperbolic it has to be larger in size than ε₂ in both, and no such range is 0.05 eV wide. Within that stretch it comes nearest at 5.15 eV, where ε is −0.95 + 8.8i across c and 1.0 + 9.6i along c.", "The remaining notes are on the crystal's structure and ground state.", "The crystal lies 9 meV per atom above another structure of this formula, one built by analogy with a form of TbRuSi, in space group Pnma.", "The magnetic order is undecided, since the lowest states are too close to rank with confidence."]}, "run_times": {"this_property": ["r²SCAN single point with independent-particle optics (6 atoms, 864 k-points, 70 empty bands, spin-polarised): 16 min on 4 vCPUs (AMD EPYC)."]}}